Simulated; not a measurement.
{"formula": "Li2SmSbSe4", "space_group": "P2/m", "property": "effective masses", "method": {"name": "r²SCAN without spin–orbit coupling or phonons, as the bare bands' conductivity masses, averaged over each edge's carriers at 300 K", "program": "Our DFT code and BoltzTraP2 26.3.1", "known_error": "We have no test with 4f electrons in the core, and in our tests against HSE06 with spin–orbit coupling, r²SCAN's mean masses were 8% off for the electrons of 12 semiconductors and 13% off for the holes of nine, which were mostly too light."}, "notes": ["A carrier's mass is the harmonic mean over directions.", "The distance to the next band is the least at one k-point, among the states within 0.1 eV of the edge.", "Spin–orbit coupling on its heavy atoms can change the masses markedly.", "Real 4f levels, which are left out, can lie within the gap, and then take the place of a band edge.", "Coordinates of k are in the reciprocal axes of the conventional cell.", "The remaining notes are on the crystal's structure and ground state.", "Sm is calculated as trivalent, with its 4f electrons held in the core, so their moment and levels are left out. Its PAW file is pslibrary's, regenerated with an added f projector that was set by agreement with VASP.", "Sm's empty 4f level may really lie below the conduction band, and narrow the gap.", "The gap in r²SCAN is typically 20 to 30% too narrow, by our tests.", "The ground state's values with spin–orbit coupling are our DFT code's without it, plus the changes that VASP finds in r²SCAN, since our DFT code can't add it with our PAW files that hold 4f electrons in the core."], "structure": {"cell": {"a": 6.932, "b": 4.094, "c": 7.126, "beta": 109.99}, "sites": [["Li", "1a", 0, 0, 0], ["Li", "1f", 0, 0.5, 0.5], ["Sm", "1e", 0.5, 0.5, 0], ["Sb", "1g", 0.5, 0, 0.5], ["Se", "2m", 0.2446, 0, 0.7435], ["Se", "2n", 0.2436, 0.5, 0.2511]], "relaxed_in": "r²SCAN", "starting_structure": "a calculated one from the Alexandria database"}, "values": {"electron_mass_mₑ": 0.34, "electron_masses_by_direction_mₑ": {"along b": 0.19, "at 7° from c": 0.44, "at 7° from the normal to the bc plane": 0.82}, "electron_density_of_states_mass_mₑ": 0.6, "effective_density_of_conduction_states_at_300_K_per_cm3": 1.2e+19, "conduction_bottom_at": "zone-boundary point k = (0.5, 0, 0)", "distance_to_the_next_conduction_band_eV": 0.58, "hole_mass_mₑ": 0.32, "hole_masses_by_direction_mₑ": {"at 18° from c": 0.16, "at 18° from the normal to the bc plane": 0.54, "along b": 0.83}, "hole_density_of_states_mass_mₑ": 0.39, "effective_density_of_valence_states_at_300_K_per_cm3": 6.1e+18, "valence_top_at": "zone-boundary point k = (0, 0.5, 0)", "distance_to_the_next_valence_band_eV": 1.19}, "ground_state": {"method": "r²SCAN", "program": "our DFT code", "energy_above_hull_meV_per_atom": 13, "magnetic_order_without_4f_moments": "none"}, "run_times": {"this_property": ["Our DFT code, r²SCAN single point with band energies, 2 runs (8 atoms, 54 k-points): 13 s (bands at 18 k-points) and 18 s (bands at 78 k-points) on 4 vCPUs (Intel Xeon).", "Our DFT code, r²SCAN single point with band energies, 4 runs (8 atoms, 54 k-points): from 7 s to 18 s (both of those: bands at 320 k-points) on 16 vCPUs (Intel Xeon), summing to 49 s.", "BoltzTraP2, band interpolation and Boltzmann transport (8 atoms, 3 bands, 597 irreducible k-points): 38 s on 4 vCPUs (Intel Xeon).", "Together these used 18 vCPU-minutes."]}}